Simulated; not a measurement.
{"formula": "Y3SeBr7", "space_group": "P3m1", "property": "orbital make-up of the electronic states", "method": {"name": "r²SCAN+rVV10, with Löwdin's projections of the states", "program": "our DFT code", "known_error": "In our tests on 61 crystals, our DFT code and VASP agreed within 0.05 eV on a centre and 1 point on a share nine times in ten, but another choice of orbitals often changes a share by 10 to 60% of itself, and typically moves a centre by 0.1 eV, or by 0.3 for an early metal's d and 0.7 for a metal's p."}, "notes": ["Our DFT code projects the states on free atoms' orbitals, made orthogonal by Löwdin's method, and our own script averages over energy, so counts and shares are approximate.", "A shell's centre is the mean energy of the middle 80% of its filled states, over all its element's atoms, and its marks are the means around their 10% and 90% points. Its count includes its share of the bonds, so a formally empty shell has one too.", "Energies are from the valence-band top, and states are counted down to −17 eV. A shell may have gaps between its marks, so its centre is a mean and needn't be a level. Weight in a distant band can pull a mark far out, and the centre too.", "The shares of the highest filled and the lowest empty state are means over any states that are degenerate with them. Those within 0.3 eV can differ, since a flatter band nearby can outweigh that state.", "The rest of the states lies in shells that aren't named, such as most elements' outer s, or in no orbital, as between the atoms. Most metals' empty p shells aren't projected on, so their neighbours' counts and shares take in part of that weight.", "The d shell of Y is wide enough to take in part of the neighbours' states, so its weight in the filled states can be too high.", "These states are calculated without spin–orbit coupling, which would split Br 4p and Se 4p.", "The remaining notes are on the crystal's structure and ground state.", "The gap of a halide in r²SCAN+rVV10 is typically 25 to 35% too narrow, by our tests."], "structure": {"cell": {"a": 8.156, "c": 6.297}, "sites": [["Y", "3d", 0.161, 0.839, 0], ["Se", "1a", 0, 0, 0.2442], ["Br", "1b", "1/3", "2/3", 0.7384], ["Br", "3d", 0.4955, 0.5045, 0.2382], ["Br", "3d", 0.8358, 0.1642, 0.744]], "relaxed_in": "r²SCAN+rVV10", "starting_structure": "a calculated one from the Alexandria database"}, "values": {"filled_shells": {"Y 4d": {"electrons_per_atom": 1.7, "centre_eV": null, "lower_mark_eV": null, "upper_mark_eV": -0.5}, "Se 4p": {"electrons_per_atom": 4.6, "centre_eV": -0.57, "lower_mark_eV": -2.0, "upper_mark_eV": -0.1}, "Br 4p": {"electrons_per_atom": 5.4, "centre_eV": -1.77, "lower_mark_eV": -2.9, "upper_mark_eV": -0.6}}, "shares_within_0.3_eV_of_the_valence_band_top_percent": {"Se 4p": 54, "Br 4p": 32, "Y 4d": 11, "the rest": 3}, "shares_within_0.3_eV_of_the_conduction_band_bottom_percent": {"Y 4d": 86, "Br 4p": 6, "Se 4p": 2, "the rest": 6}, "shares_of_the_highest_filled_state_percent": {"Br 4p": 47, "Se 4p": 42, "Y 4d": 8, "the rest": 3}, "shares_of_the_lowest_empty_state_percent": {"Y 4d": 88, "Br 4p": 5, "Se 4p": 1, "the rest": 5}}, "ground_state": {"method": "r²SCAN+rVV10", "program": "our DFT code", "energy_above_hull_meV_per_atom": 26, "magnetic_order": "none"}, "notes_on_the_results": {"notes": ["Part of Y 4d lies far down, among the s bands, which pull its lower mark down to −12.0 eV, and can pull its centre too, which comes out at −2.78 eV, so neither is given as a value."]}, "run_times": {"this_property": ["Our DFT code, r²SCAN+rVV10 single point with density of states (11 atoms, 4×4×4 k-mesh, 576-point k-mesh for the density of states): 32 s on 16 vCPUs (Intel Xeon)."]}}